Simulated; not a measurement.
{"formula": "LiCu3HfSe4", "space_group": "P-43m", "property": "refractive index and optical absorption", "method": {"name": "r²SCAN by independent particles, moved to HSE06's gap, without excitons, local fields, phonons or spin–orbit coupling", "program": "dft", "known_error": "In our tests on 54 crystals with direct gaps over 1.2 eV, it missed the refractive index measured below the gap by 3% on average, while Abbe numbers were about a quarter too high, and absorption near the edge was often only half the measured."}, "notes": ["The onsets share the error of HSE06's gap. In our tests on nine compounds of Cu with an early transition metal, HSE06 was usually too wide, by 0.3 eV on average, and in two such oxides of Ag it was within 0.25.", "The remaining notes are on the crystal's structure and ground state.", "r²SCAN puts Cu's and Ag's filled d levels too high, so such a compound's gap is typically 0.6 to 1.1 eV too narrow, and can close."], "values": {"refractive_index_at_long_wavelengths": 2.49, "electronic_permittivity": 6.19, "refractive_index_at_589_nm": 2.66, "abbe_number": 10, "onset_of_direct_absorption_at_1_per_μm_eV": 2.9, "onset_above_band_gap_eV": 0.15, "onset_of_direct_absorption_at_10_per_μm_eV": 3.69, "direct_absorption_at_589_nm_per_μm": 0, "efficiency_of_an_ideal_solar_cell_0.5_μm_thick_by_direct_absorption_percent": 5.3}, "structure": {"cell": {"a": 5.796}, "sites": [["Li", "1a", 0, 0, 0], ["Cu", "3c", 0, 0.5, 0.5], ["Hf", "1b", 0.5, 0.5, 0.5], ["Se", "4e", 0.2514, 0.2514, 0.2514]], "relaxed_in": "r²SCAN", "starting_structure": "a calculated one, made by putting other elements into a structure from the Materials Project or the Crystallography Open Database and relaxing it with the learned potential PET-OMat"}, "ground_state": {"method": "r²SCAN", "program": "dft", "energy_above_hull_meV_per_atom": 23, "magnetic_order": "none"}, "notes_on_the_results": {"notes": ["Every transition is moved up by 0.91 eV, which makes the least direct gap 2.90 eV, as in HSE06. The band gap in HSE06 is 2.75 eV, and without phonons nothing is absorbed between the two.", "The transition across r²SCAN's least direct gap, at Γ, is allowed: its Kane energy 2|p|²/m is 4.04 eV, as a mean over polarisations. That is summed over the 3 transitions within about 0.03 eV of the lowest.", "Up to 10 eV, the mean ε₂, smoothed by 0.1 eV, has peaks of 10 at 4.4 eV, 9.6 at 6.8 eV, 7.1 at 8.5 eV and 7.4 at 9.4 eV.", "Sunlight (AM1.5G) offers 3.5 mA/cm² above the band gap of 2.75 eV, of which a film 500 nm thick on a mirror, with no reflection at its front, absorbs 2.4 by direct transitions. With only the radiative loss of a perfect absorber with that gap, a film's efficiency would be 5.3%."]}, "run_times": {"this_property": ["HSE06 single point with band energies (9 atoms, 54 k-points, bands at 2 k-points): 25 s on 16 vCPUs (Intel Xeon).", "r²SCAN single point with independent-particle optics (9 atoms, 5×5×5 k-mesh, 118 bands, k·p interpolation between the k-points): 24 s on 4 vCPUs (AMD EPYC).", "r²SCAN single point with independent-particle optics (9 atoms, 5×5×5 k-mesh, 1 k-point for the optics, 21 empty bands): 12 s on 4 vCPUs (AMD EPYC).", "Together these used 9.1 vCPU-minutes."]}}